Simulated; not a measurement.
{"formula": "TaIrGe", "space_group": "F-43m", "property": "Pockels effect", "method": {"name": "r²SCAN perturbation theory for χ⁽²⁾, the Raman tensors, the Born charges and the vibrations at Γ, in a clamped cell at 0 K and at low optical frequency", "program": "The DFT code, with our own scripts for combining those by Veithen, Gonze and Ghosez's formula", "known_error": "In our tests on three crystals whose gaps in r²SCAN are under 1.5 eV, CdSe's r was 0.9 times the measured one, GaAs's 1.4 times, and CuCl's had the wrong sign."}, "notes": ["r is in Voigt's notation, with x, y and z along a, b and c. Symmetry gives the entries that aren't listed, and all change sign in the inverted crystal.", "Each largest value is over all polarisations of the light and directions of the field. The field's sense, which isn't given, is the one that makes r positive, and its parts' signs follow that.", "A field E changes the refractive index n by −n³rE/2.", "A direction in square brackets is a lattice vector's.", "The values leave out spin–orbit coupling.", "The remaining notes are on the crystal's structure and ground state.", "In an intermetallic compound, boride, carbide or silicide of a transition metal, the gap in r²SCAN can be too wide as well as too narrow."], "structure": {"cell": {"a": 5.984}, "sites": [["Ta", "4a", 0, 0, 0], ["Ir", "4c", 0.25, 0.25, 0.25], ["Ge", "4b", 0.5, 0.5, 0.5]], "relaxed_in": "r²SCAN", "starting_structure": "a calculated one from the Alexandria database"}, "values": {"largest_r_pm_per_V": 1.29, "largest_n3r_pm_per_V": 86.0, "largest_n3r_over_the_permittivity_along_the_field_pm_per_V": 3.58, "of_the_largest_r": {"light_polarised": "along [111]", "field": "along [111]", "electrons_part_pm_per_V": 0.44, "ions_part_pm_per_V": 0.84, "clamped_permittivity_along_the_field": 24.0, "vibrations_that_give_most": [{"frequency_cm-1": 180, "part_pm_per_V": 0.65, "kinetic_energy": "53% on Ta, 35% on Ge and 12% on Ir"}, {"frequency_cm-1": 208, "part_pm_per_V": 0.19, "kinetic_energy": "49% on Ge and 45% on Ir"}]}, "r_pm_per_V": {"r41": -1.12}, "electrons_parts_pm_per_V": {"r41": -0.39}, "ions_parts_pm_per_V": {"r41": -0.73}, "refractive_index": 4.056}, "ground_state": {"method": "r²SCAN", "program": "dft", "energy_above_hull_meV_per_atom": 0, "magnetic_order": "none"}, "notes_on_the_results": {"notes": ["The electrons' response keeps r²SCAN's own gap, which is about 1.2 eV on its k-mesh, though a mesh can miss the band edges. The cell is clamped, as above its acoustic resonances, so the part that a piezoelectric strain adds is left out.", "The product n³r is largest for about the same light and field as r.", "The ratio of n³r to the clamped permittivity along the field is largest for about the same light and field as r."]}, "run_times": {"this_property": ["r²SCAN DFPT Raman tensors and χ⁽²⁾ with their ground state (3 atoms, 6×6×6 k-mesh, 9×9×9 k-mesh for the density and further k-points of its own for the field's response): 21 s on 16 vCPUs (Intel Xeon).", "r²SCAN DFPT Γ-point phonons, permittivity and Born charges with their ground state (3 atoms, 7×7×7 k-mesh, further k-points of its own for the field's response): 29 s on 4 vCPUs (Intel Xeon).", "Together these used 7.5 vCPU-minutes."]}}